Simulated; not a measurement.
{"series": "CH2C(O)CHC(C)O* → CHC(O)CHC(C)O* + H*, on the clean faces of conductors", "what_changes": "the face", "about": "These values are gathered from the members' own records, and the series may have further members that aren't given here. A pair of members is compared in the methods that have both. The methods disagree on it if two put it in opposite orders, each by more than any stated margin, and it's otherwise too close to tell if one is within that margin. Signs are counted likewise. A percentage is null where the mean size is within the margin. Agreement between methods doesn't show that they're right.", "quantities": [{"quantity": "the reaction's energy, in eV", "methods_and_checks": ["Plane-wave PAW DFT. rev-vdW-DF2 made the structures and vibrations, from starts that learned potentials proposed, and r²SCAN+rVV10, optB88-vdW and RPBE are single points on those structures. optB88-vdW is close kin to rev-vdW-DF2, so their agreement shows little, and RPBE has no dispersion, so it binds large fragments too weakly. A star marks what is adsorbed. Each fragment is alone in its cell on a clean face, where a film that grows is crowded and rough. Energies are electronic, with no zero-point energy unless they say so. Against 9 binding energies of H, O and small molecules on Ru, Rh and Ir, derived from measurements, the mean absolute error was 0.33 eV (29% of the mean size) in rev-vdW-DF2, 0.49 (43%) in r²SCAN+rVV10, 0.33 (29%) in optB88-vdW and 0.29 (25%) in RPBE. In rev-vdW-DF2, all of them were too strong. RPBE's error is mostly that of NH₃ and two alkanes, which it binds too weakly or not at all. In rev-vdW-DF2, 7 differences between them of over 0.2 eV (0.61 on average) were 25% off, and 100% had the right sign. So rev-vdW-DF2 missed our pass mark (0.2 eV and 25%, with differences under 50% off and 85% right in sign). Trends between faces are barely tested. No measured case had a halogen, a precursor or a large ligand, or was on Mo or a compound."], "members": [{"member": "Mo(111)", "rev-vdW-DF2": 0.12, "r²SCAN+rVV10": 0.09, "optB88-vdW": 0.12, "RPBE": 0.16}, {"member": "Rh(211)", "rev-vdW-DF2": 0.17, "r²SCAN+rVV10": 0.09, "optB88-vdW": 0.29, "RPBE": 0.39}], "agreement": {"margin": 0.05, "all methods but RPBE": {"on_each_member's_sign": {"agree": 2, "disagree": 0}, "on_each_pair's_order": {"agree": 0, "disagree": 0, "too_close_to_tell": 1}}, "all methods": {"on_each_member's_sign": {"agree": 2, "disagree": 0}, "on_each_pair's_order": {"agree": 0, "disagree": 0, "too_close_to_tell": 1}}, "r²SCAN+rVV10 against rev-vdW-DF2": {"on_each_member's_sign": {"agree": 2, "disagree": 0}, "on_each_pair's_order": {"agree": 0, "disagree": 0, "too_close_to_tell": 1}, "mean_difference": -0.055, "mean_absolute_difference_as_percent_of_the_mean_size": 37.9, "mean_absolute_difference_in_changes_between_members_as_percent_of_their_mean_size": 100.0}, "optB88-vdW against rev-vdW-DF2": {"on_each_member's_sign": {"agree": 2, "disagree": 0}, "on_each_pair's_order": {"agree": 0, "disagree": 0, "too_close_to_tell": 1}, "mean_difference": 0.06, "mean_absolute_difference_as_percent_of_the_mean_size": 41.4, "mean_absolute_difference_in_changes_between_members_as_percent_of_their_mean_size": 240.0}, "RPBE against rev-vdW-DF2": {"on_each_member's_sign": {"agree": 2, "disagree": 0}, "on_each_pair's_order": {"agree": 0, "disagree": 0, "too_close_to_tell": 1}, "mean_difference": 0.13, "mean_absolute_difference_as_percent_of_the_mean_size": 89.7, "mean_absolute_difference_in_changes_between_members_as_percent_of_their_mean_size": 360.0}}}, {"quantity": "the barrier, as the rise from the reactants to the highest of them, the top and the products, in eV", "methods_and_checks": ["Plane-wave PAW DFT. rev-vdW-DF2 made the structures and vibrations, from starts that learned potentials proposed, and r²SCAN+rVV10, optB88-vdW and RPBE are single points on those structures. optB88-vdW is close kin to rev-vdW-DF2, so their agreement shows little, and RPBE has no dispersion, so it binds large fragments too weakly. A star marks what is adsorbed. Each fragment is alone in its cell on a clean face, where a film that grows is crowded and rough. Energies are electronic, with no zero-point energy unless they say so. Against 15 barriers of small molecules on Ru, Rh, Ir and NiAl, derived from measurements (three are those of functionals that match molecular beams, one of them RPBE), the mean absolute error was 0.41 eV (46% of the mean size) in rev-vdW-DF2, 0.50 (55%) in r²SCAN+rVV10, 0.35 (39%) in optB88-vdW and 0.16 (18%) in RPBE. On average rev-vdW-DF2 put the 7 from the gas 0.56 eV (77%) too low, the 5 splittings on the surface 0.29 eV (31%) too low and the 3 recombinations 0.28 eV (22%) too high. In rev-vdW-DF2, 29 differences between them of over 0.2 eV (0.87 on average) were 58% off, and 86% had the right sign. So rev-vdW-DF2 missed our pass mark (0.2 eV and 25%, with differences under 50% off and 85% right in sign). RPBE met it. Trends between faces are barely tested. No measured case had a halogen, a precursor or a large ligand, or was on Mo or a silicide."], "members": [{"member": "Mo(111)", "rev-vdW-DF2": 1.17, "r²SCAN+rVV10": 1.28, "optB88-vdW": 1.17, "RPBE": 1.23}, {"member": "Rh(211)", "rev-vdW-DF2": 0.86, "r²SCAN+rVV10": 0.85, "optB88-vdW": 0.99, "RPBE": 1.09}], "agreement": {"margin": 0.05, "all methods but RPBE": {"on_each_member's_sign": {"agree": 2, "disagree": 0}, "on_each_pair's_order": {"agree": 1, "disagree": 0}}, "all methods": {"on_each_member's_sign": {"agree": 2, "disagree": 0}, "on_each_pair's_order": {"agree": 1, "disagree": 0}}, "r²SCAN+rVV10 against rev-vdW-DF2": {"on_each_member's_sign": {"agree": 2, "disagree": 0}, "on_each_pair's_order": {"agree": 1, "disagree": 0}, "mean_difference": 0.05, "mean_absolute_difference_as_percent_of_the_mean_size": 5.9, "mean_absolute_difference_in_changes_between_members_as_percent_of_their_mean_size": 38.7}, "optB88-vdW against rev-vdW-DF2": {"on_each_member's_sign": {"agree": 2, "disagree": 0}, "on_each_pair's_order": {"agree": 1, "disagree": 0}, "mean_difference": 0.065, "mean_absolute_difference_as_percent_of_the_mean_size": 6.4, "mean_absolute_difference_in_changes_between_members_as_percent_of_their_mean_size": 41.9}, "RPBE against rev-vdW-DF2": {"on_each_member's_sign": {"agree": 2, "disagree": 0}, "on_each_pair's_order": {"agree": 1, "disagree": 0}, "mean_difference": 0.145, "mean_absolute_difference_as_percent_of_the_mean_size": 14.3, "mean_absolute_difference_in_changes_between_members_as_percent_of_their_mean_size": 54.8}}}]}